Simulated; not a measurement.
{"formula": "CsRb2Ca2Br7", "space_group": "I4/mmm", "property": "orbital make-up of the electronic states", "method": {"name": "r²SCAN+rVV10, with Löwdin's projections of the states", "program": "our DFT code", "known_error": "In our tests on 61 crystals, our DFT code and VASP agreed within 0.05 eV on a centre and 1 point on a share nine times in ten, but another choice of orbitals often changes a share by 10 to 60% of itself, and typically moves a centre by 0.1 eV, or by 0.3 for an early metal's d and 0.7 for a metal's p."}, "notes": ["Our DFT code projects the states on free atoms' orbitals, made orthogonal by Löwdin's method, and our own script averages over energy, so counts and shares are approximate.", "A shell's centre is the mean energy of the middle 80% of its filled states, over all its element's atoms, and its marks are the means around their 10% and 90% points. Its count includes its share of the bonds, so a formally empty shell has one too.", "Energies are from the valence-band top, and states are counted down to −17 eV. A shell may have gaps between its marks, so its centre is a mean and needn't be a level. Weight in a distant band can pull a mark far out, and the centre too.", "The shares of the highest filled and the lowest empty state are means over any states that are degenerate with them. Those within 0.3 eV can differ, since a flatter band nearby can outweigh that state.", "The empty d shell of Ca is projected on for the shares, and not for the counts.", "The empty d shell of Cs isn't projected on, so the other atoms' shares take in part of that weight.", "The d shell of Ca is wide enough to take in part of the neighbours' states, so its weight in the filled states can be too high.", "These states are calculated without spin–orbit coupling, which would split Br 4p, Cs 5p and Rb 4p.", "The remaining notes are on the crystal's structure and ground state.", "The gap of a halide in r²SCAN+rVV10 is typically 25 to 35% too narrow, by our tests."], "caution": "Some of these results are doubtful; see the notes after them.", "values": {"filled_shells": {"Cs 5p": {"electrons_per_atom": 6.0, "centre_eV": -6.66, "lower_mark_eV": -6.7, "upper_mark_eV": -6.6}, "Rb 4p": {"electrons_per_atom": 6.0, "centre_eV": -9.26, "lower_mark_eV": -9.3, "upper_mark_eV": -9.2}, "Br 4p": {"electrons_per_atom": 5.8, "centre_eV": -1.06, "lower_mark_eV": -2.1, "upper_mark_eV": -0.3}}, "shares_within_0.3_eV_of_the_valence_band_top_percent": {"Br 4p": 98, "Ca 3d": 1, "the rest": 1}, "shares_within_0.3_eV_of_the_conduction_band_bottom_percent": {"Ca 3d": 8, "Br 4p": 2, "the rest": 90}, "shares_of_the_highest_filled_state_percent": {"Br 4p": 100}, "shares_of_the_lowest_empty_state_percent": {"the rest": 99}}, "structure": {"cell": {"a": 5.621, "c": 28.267}, "sites": [["Cs", "2a", 0, 0, 0], ["Rb", "4e", 0, 0, 0.1808], ["Ca", "4e", 0, 0, 0.3983], ["Br", "2b", 0, 0, 0.5], ["Br", "4e", 0, 0, 0.2989], ["Br", "8g", 0, 0.5, 0.0979]], "relaxed_in": "r²SCAN+rVV10", "starting_structure": "a calculated one, made by putting other elements into a structure from the Materials Project or the Crystallography Open Database and relaxing it with the learned potential PET-OMat"}, "ground_state": {"method": "r²SCAN+rVV10", "program": "our DFT code", "energy_above_hull_meV_per_atom": 19, "magnetic_order": "none"}, "notes_on_the_results": {"notes": ["The highest energy at which Cs 5p holds most of the states is −6.58 eV, and the next band begins 3.55 eV above that. The highest energy at which Rb 4p holds most of the states is −9.18 eV, and the next band begins 2.45 eV above that.", "The rest of the states lies in shells that aren't named, such as most elements' outer s, or in no orbital, as between the atoms. At the conduction-band bottom it is so large that the named shells are a poor description. Most metals' empty p shells aren't projected on, so their neighbours' counts and shares take in part of that weight."]}, "run_times": {"this_property": ["Our DFT code, r²SCAN+rVV10 single point with density of states, 2 runs (12 atoms, 5×5×5 k-mesh, 10×10×10 k-mesh for the density of states): 35 to 37 s each on 16 vCPUs (Intel Xeon).", "Of these, the runs added for the analysis of the shells (methods run: r²SCAN+rVV10) used 9.3 vCPU-minutes.", "Of these, the runs added for the analysis of the band edges (methods run: r²SCAN+rVV10) used 9.9 vCPU-minutes.", "A calculation may also rest on runs that weren't added for it."]}}